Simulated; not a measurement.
{"formula": "CaC2", "space_group": "I4/mmm", "property": "point defect", "of": {"defect": "N on C's site"}, "method": {"name": "r²SCAN supercell at one k-point, searched from several starting structures in PBEsol, corrected for its size, and set against HSE06's band edges", "program": "VASP 6.6.1, with our DFT code for the band edges and the permittivity, and pydefect 0.10.1 for the correction"}, "notes": ["Charges from +1 to −1 were calculated, in a supercell of 48 atoms whose images lie 10.0 Å apart. There, at one mean-value k-point, away from Γ, VASP relaxed nine defect structures with PBEsol, and then, with r²SCAN, the best at each charge that the defect held. A relaxation stops, often at its first step in the second functional, once it is predicted to gain under 4 meV more in the first or 8 meV in the second, and that gain is counted. One that runs out of steps may have up to 50 meV left. The size correction (after Kumagai and Oba) uses a static permittivity of 7.4 to 10.3 by axis.", "The remaining notes are on the crystal's structure and ground state.", "The gap in r²SCAN is typically 20 to 30% too narrow, by our tests."], "caution": "Some of these results are doubtful; see the notes after them.", "structure": {"cell": {"a": 3.866, "c": 6.393}, "sites": [["Ca", "2a", 0, 0, 0], ["C", "4e", 0, 0, 0.4021]], "relaxed_in": "r²SCAN", "starting_structure": "a calculated one from the Materials Project"}, "values": {"host_band_gap_eV": 2.61, "stable_charges": [1, 0], "transition_levels": [{"charges": "+1/0", "above_valence_band_eV": 2.54, "below_conduction_band_eV": 0.07, "kind": "shallow donor"}], "formation_energy_with_fermi_level_at_valence_band_top_eV": {"+1": -2.52, "0": 0.02}, "formation_energy_with_fermi_level_in_mid_gap_eV": -1.21, "growth_for_these_energies": {"favours_the_defect": "most", "chemical_potentials_from_elements_at_0_K_eV": {"N": -1.7, "C": 0.0}, "in_equilibrium_with": ["the phases into which the crystal would decompose, in its place", "elemental C", "solid Ca₂C₃ from our own calculations", "solid CaCN₂ from the Materials Project"]}}, "ground_state": {"method": "r²SCAN", "program": "our DFT code", "energy_above_hull_meV_per_atom": 94, "magnetic_order": "none"}, "notes_on_the_results": {"notes": ["Aligned by the mean electrostatic potential, HSE06's valence-band top lies 0.65 eV below r²SCAN's, and its conduction-band bottom 0.29 eV above r²SCAN's, whose gap is 1.67 eV with the supercell's settings. Unless it is said below, a deep level stays put while those edges move, so its depth changes by that edge's shift.", "The level (+1/0) is shallow: no deeper state of its electron was found by a search that began in PBEsol, and a hydrogen-like model with a calculated band mass of 0.45 free-electron masses binds it by roughly 0.072 eV.", "At a charge of +1, it has 1 C at 1.18 Å, where C had 1 C at 1.25 Å.", "These energies put the crystal 94 meV per atom above its competing phases of other formulas, so it is taken as level with them, which narrows the chemical potentials' range or fixes them.", "At a charge of −1 the extra electrons spread widely from each of the search's usual starting structures that settled in PBEsol, whose conduction band lies too low. So three distorted starting structures were relaxed again at a k-point where that band lies 0.73 eV higher. None gave a settled structure with those electrons localised in the gap. A DX centre isn't ruled out.", "N₂ is taken as no richer than at 1000 K and 1 bar, and all else is at 0 K. With the Fermi level less than 2.52 eV above the valence-band top its energy is below zero, so it would form until it had pushed the Fermi level back. No growth is in equilibrium with so unstable a crystal. Its own atoms' chemical potentials are on average 0.09 eV higher than those that are used, and one element's may be many times that, which would shift the formation energies, but not the levels.", "Only the nearest neighbours are listed, so longer bonds may be left out. HSE06 often makes so wide a gap too narrow, by a few tenths of an eV or, in the widest, by over 2 eV, so levels may lie further from one edge or both than is given, and one just inside the true gap may be missed. The edges' error also passes into the formation energies of charged states, and of those with a shallow or localised carrier.", "Another form of this crystal is 4 meV per atom lower, so this one may be unstable to a distortion that this supercell can't hold."], "on_the_method": {"known_error": "Twenty donors' levels were 0.15 eV from measured ones on average, but the seven deeper than 0.1 eV were 0.4 off and the worst 1.4; formation energies were 0.5 eV off for Schottky and Frenkel pairs, nearly all in halides, and a like calculation of neutral oxygen vacancies was 0.8 eV off."}}, "run_times": {"this_property": ["Our DFT code, r²SCAN single point (3 atoms, 200 k-points): 4 s on 4 vCPUs (AMD EPYC).", "Our DFT code, HSE06 single point with band energies (3 atoms, 6×6×6 k-mesh, bands at 3 k-points): 11 s on 16 vCPUs (AMD EPYC).", "Our DFT code, r²SCAN single point with band energies (3 atoms, 432 k-points, bands at 4 k-points): 4 s on 4 vCPUs (AMD EPYC).", "Our DFT code, r²SCAN DFPT Γ-point phonons, permittivity and Born charges with their ground state (3 atoms, 7×7×7 k-mesh, further k-points of its own for the field's response): 14 s on 4 vCPUs (AMD EPYC).", "pydefect, finite-size charge corrections, 8 runs: 2 to 3 s each on 4 vCPUs (AMD EPYC), summing to 23 s.", "Its runs, timed or not, include those on the perfect crystal, and any on an element, but not those behind its hull of competing phases."]}}